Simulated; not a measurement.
{"formula": "CuAl2", "space_group": "I4/mcm", "property": "dilute substitutional solute", "of": {"solute": "Rh"}, "method": {"name": "r²SCAN supercell, relaxed in a fixed cell and corrected for its strain", "program": "dft", "known_error": "In pure non-magnetic metals, plain r²SCAN missed 22 measured heats of solution by 0.13 eV on average and up to 0.5, 32 changes of volume by 0.6 Å³ and up to 3.8, with transition metals' the worst, and 18 bindings with a vacancy by 0.07 eV and up to 0.2, and all three heats at saturation were 0.3 to 0.7 eV too high; no compound was checked."}, "notes": ["One atom of Rh took the place of one of Cu or Al in a supercell of 48 atoms that repeats every 9.6 Å, and the atoms were relaxed in the fixed cell. Each of two unlike sites was calculated.", "No site between the atoms was calculated. Each relaxation kept its starting symmetry, so a lower form with less would have been missed. Zero-point motion and the entropy of vibrations are left out.", "In a compound the vacancy that binds most strongly may be a rare one, and the commonest may bind much less, or be repelled.", "The remaining notes are on the crystal's structure and ground state.", "A real form can lie above another if it is made at high pressure or temperature. DFT can also misrank two forms, as r²SCAN puts rutile above anatase, and hcp Co above bcc."], "values": {"replaces": "Cu", "heat_of_solution_from_its_element_eV": -2.07, "chemical_potential_of_the_replaced_atom_for_that_heat_from_its_element_eV": -0.48, "heat_of_solution_at_saturation_eV": 0.95, "change_of_volume_Å3_per_solute_atom": 3.3, "strongest_binding_with_a_neighbouring_vacancy_eV": 0.07, "that_vacancy_is_of": "Cu"}, "structure": {"cell": {"a": 5.997, "c": 4.805}, "sites": [["Cu", "4a", 0, 0, 0.25], ["Al", "8h", 0.1594, 0.6594, 0]], "relaxed_in": "r²SCAN", "starting_structure": "a measured one from the Crystallography Open Database"}, "ground_state": {"method": "r²SCAN", "program": "dft", "energy_above_hull_meV_per_atom": 52, "magnetic_order": "none"}, "notes_on_the_results": {"notes": ["Its heat of solution on Cu is −2.07 eV, counted from fcc Rh (space group Fm-3m), so dissolving it gives off heat. That is for the growth of the host that favours the solute most, with a chemical potential, counted from the element at 0 K, of −0.48 eV for Cu, in equilibrium with elemental Al. It would be −0.63 eV on Al, in the growth that favours each. At saturation the heat on Cu is 0.95 eV, with chemical potentials, counted from the elements at 0 K, of −3.02 eV for Rh and −0.48 eV for Cu, in equilibrium with solid Cu₂Al₃ from the Materials Project and solid RhCu₂Al₇ from the Materials Project. The higher that is, the less dissolves.", "Relaxing moves the nearest atoms: 2 Cu by 0.09 Å outwards on average; 8 Al by 0.02 Å inwards on average. By the cell's stress and the host's bulk modulus, each atom of Rh would swell the crystal by 3.3 Å³, or 23% of a mean atom's volume. The Rh has next to no moment.", "Its binding energy with a vacancy of Cu at 2.40 Å is 0.07 eV, so they attract. There the Rh moves 0.09 Å towards the empty site. With other neighbours it is −0.21 eV for Al at 2.56 Å. Each is counted from the solute and the vacancy in cells of their own, with every cell corrected for its strain.", "The remaining notes are on the crystal's structure and ground state.", "The crystal lies 52 meV per atom above another structure of this formula, one from the Materials Project in space group Fm-3m."]}, "run_times": {"this_property": ["Choice of a supercell: 2 s on 16 vCPUs (Intel Xeon).", "r²SCAN single point, 3 runs (6 atoms, 12×12×12 k-mesh): 9 to 13 s each on 4 vCPUs, summing to 32 s.", "r²SCAN single point, 12 runs: from 26 s (47 atoms, 3×3×3 k-mesh, spin-polarised) to 3.5 min (47 atoms, 6×6×6 k-mesh) on 16 vCPUs (AMD EPYC), summing to 12 min.", "r²SCAN relaxation in a fixed cell, 12 runs (3×3×3 k-mesh): from 16 s (47 atoms, 5 steps) to 49 s (48 atoms, 5 steps) on 16 vCPUs, summing to 5.3 min.", "Together these used 4.7 vCPU-hours.", "Its runs, timed or not, include those on the perfect crystal, but not any shared ones behind its elements' energies and its competing phases."]}}